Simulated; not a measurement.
{"formula": "NiSb3", "space_group": "Im-3", "property": "surface energy and work function", "of": {"face": "(1 0 0)", "termination": "half a plane of Sb, with Sb at 1.48 Å and Ni at 2.30 Å beneath it as cut"}, "method": {"name": "r²SCAN on a slab", "program": "dft", "known_error": "In our r²SCAN tests, work functions were 0.2 eV too low on average and up to 0.7 (37 faces of 16 crystals), and five elements' mean surface energies within 21% of measurement; compounds' are untested."}, "notes": ["The slab has no spin, so any moment that Ni would take up at the face is left out.", "The surface stress is rough: in our test on one face of a metal, it went from 0.8 to 1.9 N/m with the mesh and the thickness.", "The cut leaves half of one plane on each side, and a face that ends in a whole plane can have very different values.", "The cut breaks 7.1 Sb–Sb (2.91 to 2.99 Å) and 4.7 Ni–Sb (2.57 Å) bonds per nm², for the two new faces together.", "The slab is bare and stoichiometric. A learned potential (PET-OMat) chose its cut and starting positions, from which r²SCAN relaxed it. A reconstruction may have been missed, and no other thickness was tried.", "The values leave out spin–orbit coupling."], "values": {"surface_energy_J_per_m2": 0.55, "work_function_eV": 4.51, "tensile_surface_stress_averaged_over_directions_N_per_m": 0.9, "outer_atoms_move_out_from_slab_middle_A": {"Sb": 0.02}}, "structure": {"cell": {"a": 9.187}, "sites": [["Ni", "8c", 0.25, 0.25, 0.25], ["Sb", "24g", 0, 0.1585, 0.3373]], "relaxed_in": "r²SCAN", "starting_structure": "a calculated one from the Materials Project", "slab": {"atoms": 48, "thickness_A": 13.8, "surface_cell": {"a": 9.19, "b": 9.19, "gamma": 90.0}}}, "ground_state": {"method": "r²SCAN", "program": "dft", "energy_above_hull_meV_per_atom": 15, "magnetic_order": "none"}, "notes_on_the_results": {"notes": ["Another cut of this face gives 0.52 J/m², as the mean of its two sides."]}, "run_times": {"this_property": ["The learned potential PET-OMat, first guess at the structure, which DFT may not use (16 atoms): 11 s on 4 vCPUs (AMD EPYC).", "The learned potential PET-OMat, screening and relaxations of candidate slabs, 3 runs (at most 112 atoms): from 1.9 min (1 face) to 3.7 min (8 faces) on 16 vCPUs (AMD EPYC), summing to 7.7 min.", "r²SCAN relaxation in a fixed cell, 6 runs (cell with vacuum): from 60 s (32 atoms, 25 k-points, 5 steps) to 5.3 min (64 atoms, 15 k-points, 8 steps) on 16 vCPUs (AMD EPYC), summing to 16 min.", "r²SCAN single point, 10 runs: from 58 s (32 atoms, 49 k-points, cell with vacuum) to 3.1 min (48 atoms, 35 k-points, cell with vacuum) on 16 vCPUs, summing to 19 min.", "Together these used 11 vCPU-hours.", "These runs were for 6 cuts of its faces together."]}}